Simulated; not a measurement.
{"formula": "CsTlGeI4", "space_group": "I4mm", "property": "spin–orbit splittings at the band edges", "method": {"name": "r²SCAN with spin–orbit coupling", "program": "dft", "known_error": "In our tests on 11 semiconductors with no atom heavier than tellurium, r²SCAN's split-off energies were typically 5% under the measured ones (in Carrier and Wei, arXiv:cond-mat/0403409), while its gaps are usually too narrow, and its spin splittings have had only one test against measurement (Sakano et al., arXiv:1205.3005)."}, "notes": ["The bands, and so the gap, were made self-consistent with spin–orbit coupling, with no atom moved.", "Coordinates of k are in the reciprocal axes of the conventional cell.", "The remaining notes are on the crystal's structure and ground state.", "Without spin–orbit coupling, the gap in r²SCAN+rVV10 of a halide of Tl or Pb is typically about 10% too narrow.", "With spin–orbit coupling a gap in r²SCAN+rVV10 is usually too narrow, so it needn't be nearer the real one than the gap without."], "structure": {"cell": {"a": 5.776, "c": 18.214}, "sites": [["Cs", "2a", 0, 0, 0], ["Tl", "2a", 0, 0, 0.2788], ["Ge", "2a", 0, 0, 0.6461], ["I", "2a", 0, 0, 0.4639], ["I", "2a", 0, 0, 0.8004], ["I", "4b", 0, 0.5, 0.1437]], "relaxed_in": "r²SCAN+rVV10", "starting_structure": "a calculated one from the Alexandria database"}, "values": {"r²SCAN_gap_without_the_coupling_eV": 0.94, "r²SCAN_gap_with_the_coupling_eV": 0.83, "valence_top_at": "zone-boundary point k = (0.5, 0.5, 0.5)", "conduction_bottom_at": "zone-boundary point k = (0.5, 0.5, 0)", "valence_spin_splitting_meV": 0, "conduction_spin_splitting_meV": 0, "conduction_spin_splitting_coefficient_α_eV_Å": 0.3}, "ground_state": {"method": "r²SCAN+rVV10", "program": "dft", "energy_above_hull_meV_per_atom": 58, "magnetic_order": "none"}, "notes_on_the_results": {"notes": ["Without the coupling, neither edge is a threefold level that lies clear of the other bands, so no split-off energy is given.", "Spins at the valence edge: the band's two branches lie within 1 meV of each other. The edge is a valley away from the k-points at which time reversal makes them meet, so it has no linear coefficient. Of such points the band comes nearest to the edge at the zone-boundary point k = (0.5, 0.5, 0), 8.7 meV lower, near which its branches part by 2αk, with α of 0.62 eV Å along [1 1 0], 0.16 along [1 −1 0], and next to nothing at right angles to both.", "Spins at the conduction edge: the band's two branches lie within 1 meV of each other. Near the zone-boundary point k = (0.5, 0.5, 0) they part by 2αk, with a linear coefficient α of 0.30 eV Å along [1 1 0], 0.18 along [1 −1 0], and next to nothing at right angles to both. The spins turn the opposite way to k as k goes round the point, in Dresselhaus's pattern. Their component along any one axis makes up at most 72% of their squared length, with each direction of k weighted by its splitting squared. The points that are equivalent to it, or nearly, have other axes, and over them all the share is 50%. Rashba's pattern makes up 5% of the spins' squared length, with the same weights."]}, "run_times": {"this_property": ["r²SCAN single point, 2 runs (7 atoms): 10 s (32 k-points) and 17 s (147 k-points) on 4 vCPUs (Intel Xeon).", "r²SCAN single point with band energies, 2 runs (7 atoms, 32 k-points): 16 s (bands at 18 k-points) and 22 s (bands at 40 k-points) on 4 vCPUs (Intel Xeon).", "r²SCAN+SOC single point with band energies (7 atoms, 32 k-points, with a search for the band edges over many further k-points): 62 s on 16 vCPUs (Intel Xeon).", "Together these used 21 vCPU-minutes."]}}